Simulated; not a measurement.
{"material": "amorphous SiO₂/largely crystalline HfO₂ with an oxide layer of 75% Ce and 25% Ac", "family": "dipole layers between amorphous silica and largely crystalline hafnia", "design": {"dopant": "Ac", "codopant": "Ce", "share": 75}, "added_cations_1e14_per_cm2": {"Ac": 1.81, "Ce": 5.44}, "method": "Learned potentials made this structure. NEP89 quenched the two films, and PET-MAD relaxed them, and then, with every mass set to 25 u, melted the middle of the stack at 5000 K, held it at 3200 K for 4.5 ps, cooled it to 1400 K in 9 ps and then to 100 K, and relaxed it. r²SCAN at 500 eV (PAW, Γ point, dipole correction) then relaxed it for up to 12 steps, towards 0.12 eV/Å. Atoms tagged 0 stayed where the potentials put them, and those tagged 2 moved as one body. The undoped stacks' and crystalline oxides' values were calculated beforehand in the DFT code, with the same PAW files. A threshold shift is the vacuum step of a blank, which is the same stack with a layer of HfO₂, less this stack's.", "check_against_measurements": "This method missed its check: for six elements, differences between mean shifts were 0.32 V off, where 0.25 was allowed and predicting no change gives 0.44. That supports a large change's direction, and not its size. The other quantities are unchecked. No measured shift was compared for Ac. No measured shift was compared for Ce.", "limits": "There is no silicon channel, gate metal or fixed charge, and the layer was put at the interface by hand. The potentials have no explicit long-range electrostatics. PET-MAD's energies favour large dipoles more than r²SCAN's do, so it probably exaggerates differences between layers. The slab's free faces can set its gap. The melt's height is fixed by an assumed volume for each oxide, which the added thickness mostly repeats.", "note": "This is one small glass. Its step scatters from glass to glass by 0.6 to 1.2 V, depending on the layer, so only the mean of many is a prediction. A state's shares are as the DFT code divides it among the atoms, and another division would give other shares.", "zero_of_the_shifts": "The blank only adds HfO₂ to HfO₂, which should shift nothing, yet its vacuum step lies 0.26 ± 0.05 V from that of the stack with no layer, for an unknown cause. So the zero of these shifts is unsure by about that much, and those from the blank were mostly more negative than the measured ones.", "threshold_shift_of_all_cells_V": {"mean": -0.595, "standard_error": 0.069, "cells": 121, "mean_from_the_stack_with_no_layer": -0.328}, "r2SCAN": {"vacuum_step_hafnia_less_silica_eV": -1.406, "slab_gap_eV": 1.48, "highest_filled_state_shares": {"Si": 0.0, "O": 0.95, "Hf": 0.04, "Ce": 0.01, "Ac": 0.0}, "lowest_empty_state_shares": {"Si": 0.0, "O": 0.03, "Hf": 0.0, "Ce": 0.97, "Ac": 0.0}, "threshold_shift_V": -0.447, "largest_force_left_eV_per_angstrom": 0.075, "dopants": {"Ac": {"effective_coordination_number": 7.71, "oxygen_bond_angstrom": 2.618, "share_of_its_oxygens_on_Si": 0.25, "share_of_its_oxygens_on_Hf": 0.75}, "Ce": {"effective_coordination_number": 4.91, "oxygen_bond_angstrom": 2.242, "share_of_its_oxygens_on_Si": 0.53, "share_of_its_oxygens_on_Hf": 0.5}}, "Si_O_Si_bridges": 38, "oxygens_on_one_Si": 20, "O_O_bonds": 0}, "structure_from_the_learned_potentials": {"cell_angstrom": [10.5, 10.5, 30.0], "elements": "Si Si Si O O O O O Si O O O O O O O O O Si O Si O O O Si O O O O O Si O Si O O Si Si O Si Si Si O O O Si O O O Si O O Si O Si Si O O O O O O O O Si O O O Si Si O Si Si Hf O O Hf Hf O Hf O O O O O O Hf O Hf O Hf Hf O O Hf Hf O O O O Hf O O Hf O O O O Hf Hf Hf O Hf O O O O O Hf O O O O O Hf O Hf Hf O Hf O O O Hf O Hf O O O O O Hf O O O Ce Ac Ce Ac O Ce O O O Ce O Ce Ce O O O O O O O O O O", "tags": "10100011001001011011010010101011010110001111011001101101000110010101100012212221222112122222121212221112112111221111212111212122111122222121112111111111111111111111111", "positions_angstrom": [[6.458, 0.302, 11.835], [5.356, 6.507, 6.017], [5.514, 1.63, 9.334], [4.18, 5.397, 5.856], [1.628, 4.806, 5.785], [1.114, 8.47, 7.951], [4.704, 2.632, 10.294], [5.665, 4.55, 18.545], [8.049, 5.33, 6.229], [6.78, 2.412, 8.682], [3.59, 4.751, 16.468], [6.089, 2.103, 6.165], [2.906, 4.525, 8.08], [1.062, 7.093, 12.225], [0.042, 10.028, 6.152], [7.916, 4.03, 16.013], [5.857, 9.332, 12.215], [6.75, 5.894, 5.424], [3.39, 5.503, 9.261], [3.214, 9.171, 14.832], [1.043, 8.726, 6.359], [5.385, 8.014, 10.001], [2.514, 9.02, 5.8], [9.442, 9.755, 8.485], [0.147, 2.179, 9.515], [4.476, 9.098, 7.703], [0.863, 0.062, 15.152], [7.927, 3.803, 6.737], [7.929, 1.029, 19.008], [8.487, 1.21, 6.934], [9.354, 3.277, 15.805], [0.296, 1.164, 10.802], [0.017, 8.71, 9.109], [9.374, 3.538, 11.917], [3.513, 2.834, 6.143], [3.031, 7.874, 19.029], [4.831, 5.52, 13.303], [0.571, 7.324, 5.699], [4.574, 1.642, 6.516], [4.758, 7.742, 8.537], [5.364, 4.003, 10.784], [9.039, 2.555, 9.515], [6.107, 0.435, 10.233], [1.703, 6.925, 18.971], [0.358, 5.767, 6.138], [0.947, 3.503, 9.936], [0.882, 9.05, 10.429], [5.62, 6.753, 7.6], [9.351, 6.058, 8.663], [2.595, 5.432, 10.635], [8.968, 5.111, 9.897], [4.083, 9.208, 6.122], [4.941, 5.144, 9.724], [8.531, 3.696, 10.542], [9.804, 0.37, 7.356], [9.664, 7.404, 9.466], [4.896, 7.964, 5.398], [0.142, 5.61, 7.758], [4.504, 1.344, 8.121], [2.958, 1.187, 14.287], [4.852, 4.239, 12.291], [0.369, 1.413, 8.061], [4.37, 0.25, 5.699], [4.902, 8.191, 11.556], [9.456, 5.36, 5.402], [1.173, 9.496, 18.295], [3.315, 7.041, 8.704], [1.674, 8.506, 11.749], [2.178, 10.266, 14.218], [8.207, 6.273, 7.549], [3.06, 4.377, 6.457], [7.349, 2.369, 7.146], [6.038, 7.787, 18.195], [9.848, 5.158, 24.546], [6.352, 7.965, 24.601], [8.053, 10.202, 20.493], [1.102, 9.116, 24.17], [9.85, 10.408, 24.547], [8.099, 3.865, 24.175], [2.754, 0.992, 20.849], [1.1, 7.646, 22.78], [1.099, 5.122, 22.588], [2.849, 5.158, 24.541], [9.664, 9.128, 20.025], [5.623, 1.416, 12.678], [2.85, 1.282, 23.071], [3.694, 8.544, 17.672], [8.102, 9.115, 24.174], [6.347, 2.715, 24.602], [6.349, 1.279, 23.077], [1.1, 3.866, 24.17], [8.098, 2.394, 22.788], [7.669, 3.628, 19.934], [2.851, 6.532, 23.072], [8.266, 5.557, 20.299], [4.608, 10.371, 22.589], [9.999, 3.965, 21.017], [2.851, 7.968, 24.597], [4.606, 5.122, 22.59], [4.6, 3.866, 24.172], [2.861, 5.95, 21.025], [4.416, 6.978, 19.316], [0.584, 0.454, 17.077], [8.101, 7.645, 22.786], [5.554, 6.614, 16.651], [9.82, 5.191, 18.838], [8.099, 5.119, 22.591], [5.699, 4.523, 16.497], [0.896, 10.174, 20.318], [2.774, 2.197, 19.135], [4.603, 7.646, 22.783], [9.848, 1.28, 23.074], [1.457, 9.782, 12.821], [9.873, 6.586, 20.996], [2.921, 8.987, 20.248], [6.372, 6.107, 20.968], [8.099, 10.37, 22.592], [6.126, 2.52, 19.274], [6.35, 5.156, 24.549], [9.789, 0.984, 20.981], [6.876, 0.87, 15.18], [2.457, 1.739, 17.096], [1.098, 10.371, 22.588], [7.763, 0.588, 16.947], [9.853, 7.967, 24.598], [4.621, 10.268, 20.497], [4.604, 9.116, 24.172], [1.098, 2.395, 22.78], [0.977, 5.39, 20.41], [6.503, 9.52, 17.258], [6.248, 9.139, 20.03], [0.862, 1.287, 19.057], [6.352, 6.529, 23.075], [4.601, 2.396, 22.782], [9.849, 6.531, 23.073], [6.351, 10.406, 24.55], [2.852, 10.408, 24.54], [6.238, 1.107, 20.961], [2.848, 2.718, 24.596], [7.746, 6.951, 18.765], [4.654, 5.241, 20.395], [4.306, 3.24, 20.099], [9.85, 2.717, 24.599], [3.308, 8.509, 11.554], [3.221, 7.021, 15.8], [4.546, 0.471, 16.175], [10.101, 1.422, 12.708], [10.097, 7.486, 17.762], [5.952, 5.126, 14.404], [2.455, 3.432, 15.097], [3.328, 5.588, 13.934], [5.175, 6.86, 12.449], [0.32, 3.95, 15.821], [6.696, 2.668, 13.942], [9.361, 9.869, 16.962], [9.735, 2.867, 19.393], [0.94, 4.864, 11.725], [4.938, 2.894, 15.272], [4.519, 0.925, 18.862], [6.973, 3.799, 10.975], [9.502, 2.027, 16.973], [1.327, 7.089, 16.092], [6.329, 2.202, 17.36], [1.645, 3.794, 19.385], [1.318, 3.302, 13.177], [8.015, 0.654, 12.231], [9.098, 2.407, 14.416]]}, "structure_after_r2SCAN": {"cell_angstrom": [10.5, 10.5, 30.0], "elements": "Si Si Si O O O O O Si O O O O O O O O O Si O Si O O O Si O O O O O Si O Si O O Si Si O Si Si Si O O O Si O O O Si O O Si O Si Si O O O O O O O O Si O O O Si Si O Si Si Hf O O Hf Hf O Hf O O O O O O Hf O Hf O Hf Hf O O Hf Hf O O O O Hf O O Hf O O O O Hf Hf Hf O Hf O O O O O Hf O O O O O Hf O Hf Hf O Hf O O O Hf O Hf O O O O O Hf O O O Ce Ac Ce Ac O Ce O O O Ce O Ce Ce O O O O O O O O O O", "tags": "10100011001001011011010010101011010110001111011001101101000110010101100012212221222112122222121212221112112111221111212111212122111122222121112111111111111111111111111", "positions_angstrom": [[6.366, 0.237, 11.815], [5.356, 6.507, 6.017], [5.51, 1.623, 9.329], [4.18, 5.397, 5.856], [1.628, 4.806, 5.785], [1.114, 8.47, 7.951], [4.697, 2.623, 10.292], [5.205, 4.554, 18.604], [8.049, 5.33, 6.229], [6.78, 2.412, 8.682], [3.18, 4.679, 16.506], [6.089, 2.103, 6.165], [2.906, 4.525, 8.08], [0.978, 7.067, 12.177], [0.042, 10.028, 6.152], [7.564, 3.918, 15.958], [5.774, 9.273, 12.224], [6.75, 5.894, 5.424], [3.377, 5.507, 9.262], [2.828, 9.083, 14.922], [1.043, 8.726, 6.359], [5.318, 7.972, 10.041], [2.514, 9.02, 5.8], [9.442, 9.755, 8.485], [0.124, 2.158, 9.523], [4.476, 9.098, 7.703], [0.486, 0.028, 15.148], [7.927, 3.803, 6.737], [7.42, 1.014, 19.027], [8.487, 1.21, 6.934], [9.0, 3.157, 15.776], [0.22, 1.143, 10.808], [0.017, 8.71, 9.109], [9.309, 3.516, 11.915], [3.513, 2.834, 6.143], [2.507, 7.884, 19.041], [4.546, 5.468, 13.323], [0.571, 7.324, 5.699], [4.574, 1.642, 6.516], [4.758, 7.742, 8.537], [5.334, 4.002, 10.788], [9.026, 2.569, 9.508], [6.06, 0.393, 10.209], [1.193, 6.913, 19.002], [0.358, 5.767, 6.138], [0.937, 3.474, 9.96], [0.861, 9.072, 10.419], [5.62, 6.753, 7.6], [9.351, 6.058, 8.663], [2.571, 5.434, 10.635], [8.964, 5.11, 9.897], [4.083, 9.208, 6.122], [4.921, 5.147, 9.736], [8.493, 3.702, 10.531], [9.804, 0.37, 7.356], [9.669, 7.401, 9.465], [4.896, 7.964, 5.398], [0.142, 5.61, 7.758], [4.504, 1.344, 8.121], [2.628, 1.093, 14.332], [4.793, 4.211, 12.298], [0.369, 1.413, 8.061], [4.37, 0.25, 5.699], [4.782, 8.154, 11.579], [9.456, 5.36, 5.402], [0.69, 9.444, 18.326], [3.315, 7.041, 8.704], [1.58, 8.498, 11.75], [1.831, 10.182, 14.277], [8.207, 6.273, 7.549], [3.06, 4.377, 6.457], [7.349, 2.369, 7.146], [5.553, 7.755, 18.286], [9.31, 5.156, 24.578], [5.813, 7.963, 24.634], [7.531, 10.202, 20.532], [0.563, 9.114, 24.203], [9.312, 10.406, 24.579], [7.56, 3.863, 24.207], [2.24, 0.994, 20.882], [0.562, 7.644, 22.812], [0.56, 5.12, 22.62], [2.31, 5.156, 24.574], [9.134, 9.14, 20.033], [5.505, 1.363, 12.618], [2.312, 1.28, 23.104], [3.207, 8.543, 17.695], [7.564, 9.113, 24.207], [5.808, 2.713, 24.634], [5.811, 1.277, 23.109], [0.561, 3.864, 24.202], [7.559, 2.392, 22.821], [7.171, 3.591, 19.969], [2.312, 6.53, 23.104], [7.743, 5.522, 20.341], [4.07, 10.369, 22.621], [9.453, 3.975, 21.062], [2.312, 7.966, 24.629], [4.067, 5.12, 22.622], [4.062, 3.864, 24.204], [2.328, 5.941, 21.061], [3.877, 6.957, 19.332], [0.157, 0.41, 17.093], [7.562, 7.643, 22.818], [5.074, 6.581, 16.726], [9.313, 5.159, 18.874], [7.561, 5.117, 22.624], [5.238, 4.457, 16.558], [0.373, 10.156, 20.348], [2.261, 2.184, 19.173], [4.064, 7.644, 22.816], [9.309, 1.278, 23.107], [1.22, 9.716, 12.839], [9.345, 6.576, 21.023], [2.411, 8.985, 20.271], [5.842, 6.107, 20.993], [7.561, 10.368, 22.624], [5.615, 2.525, 19.297], [5.811, 5.154, 24.581], [9.26, 0.982, 21.006], [6.468, 0.832, 15.243], [1.991, 1.71, 17.118], [0.56, 10.369, 22.62], [7.342, 0.525, 17.001], [9.315, 7.966, 24.63], [4.103, 10.274, 20.54], [4.065, 9.114, 24.205], [0.559, 2.393, 22.813], [0.452, 5.379, 20.441], [6.066, 9.483, 17.346], [5.719, 9.131, 20.075], [0.36, 1.24, 19.07], [5.813, 6.528, 23.108], [4.062, 2.394, 22.815], [9.311, 6.529, 23.106], [5.812, 10.404, 24.583], [2.313, 10.406, 24.573], [5.719, 1.107, 20.992], [2.31, 2.716, 24.628], [7.262, 6.937, 18.808], [4.12, 5.242, 20.441], [3.78, 3.246, 20.1], [9.312, 2.716, 24.632], [3.209, 8.556, 11.588], [2.818, 6.945, 15.85], [4.126, 0.395, 16.301], [9.929, 1.423, 12.691], [9.594, 7.466, 17.782], [5.575, 5.108, 14.521], [2.143, 3.29, 15.104], [3.003, 5.434, 13.858], [4.935, 6.828, 12.517], [-0.02, 3.787, 15.764], [6.355, 2.628, 14.023], [8.928, 9.833, 16.934], [9.231, 2.842, 19.428], [0.927, 4.835, 11.728], [4.505, 2.85, 15.262], [4.025, 0.924, 18.894], [6.94, 3.82, 10.968], [9.087, 1.959, 16.986], [0.921, 6.988, 16.094], [5.854, 2.254, 17.376], [1.101, 3.752, 19.445], [1.102, 3.169, 13.173], [7.92, 0.566, 12.199], [8.733, 2.304, 14.386]]}, "run_times": ["melt and quench of 2 cells with the learned potential PET-MAD, 64 runs (167 atoms): 2,176 to 5,663 s each on 4 vCPUs (AMD EPYC, Intel Xeon).", "r²SCAN relaxation, 126 runs (167 atoms): 623 to 8,731 s each on 16 vCPUs (AMD EPYC, Intel Xeon).", "HSE06 single point, 4 runs (167 atoms): 1,169 to 1,828 s each on 16 vCPUs (AMD EPYC, Intel Xeon).", "r²SCAN relaxation, with no result as it passed its time limit: 21,604 s on 16 vCPUs (Intel Xeon)."]}